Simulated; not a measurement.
{"formula": "CsYZnSe3", "space_group": "Cmcm", "property": "the band gap in the modified Becke–Johnson potential, a semilocal stand-in for a hybrid", "method": {"name": "the mBJ potential, starting from the crystal as relaxed in r²SCAN+rVV10", "program": "VASP 6.6.1", "run_in": "mBJ", "in_general": "Tran and Blaha's potential (2009) is made for gaps. It is self-consistent on the ground state's structure and magnetic order, without spin–orbit coupling. In our tests against measured gaps, it erred by 0.2 eV without bias for 29 common s–p semiconductors, where r²SCAN was 0.55 too low. mBJ averaged 0.7 too low for wide-gap insulators, 0.4 for empty d shells and 1.3 for copper(I). Open d shells can be far off. VASP gives the potential and its levels, and our own scripts find the band edges.", "caveats": ["The authors of mBJ fitted its two parameters to the measured band gaps of 23 solids, and this crystal may have been among them."]}, "structure": {"cell": {"a": 4.129, "b": 15.784, "c": 10.908}, "sites": [["Cs", "4c", 0, 0.2589, 0.25], ["Y", "4a", 0, 0, 0], ["Zn", "4c", 0, 0.5409, 0.25], ["Se", "4c", 0, 0.946, 0.25], ["Se", "8f", 0, 0.3807, 0.5587]], "relaxed_in": "r²SCAN+rVV10", "starting_structure": "a measured one from the Crystallography Open Database"}, "values": {"band_gap_in_mBJ_in_eV": 2.87, "excess_of_the_least_direct_gap_over_the_band_gap_in_mBJ_in_eV": 0.08}, "notes_on_the_results": {"notes": ["Band gap in mBJ, by VASP, on the structure that r²SCAN+rVV10 gave: 2.87 eV, indirect, from Γ to the zone-boundary point k = (0, 1, 0). The least direct gap is 2.95 eV, at the zone-boundary point k = (0, 1, 0). Here k is in the reciprocal axes of the conventional cell.", "The potential's strength c, which follows from the cell's mean of |∇ρ|/ρ, is 1.26. Becke and Johnson's own potential has c = 1.", "Band gap in r²SCAN+rVV10 itself, by our DFT code in the ground state: 2.55 eV, indirect, from Γ to the zone-boundary point k = (0, 1, 0)."]}, "run_times": {"this_calculation": ["VASP, mBJ ground state and band-edge search (12 atoms, 48 k-points): 4.1 min on 16 vCPUs (AMD EPYC)."]}}